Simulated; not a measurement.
{"formula": "CuS", "space_group": "P6_3mc", "property": "plasma frequency and Fermi velocity", "method": {"name": "r²SCAN", "program": "The DFT code and BoltzTraP2 26.3.1", "known_error": "In our tests on 28 metals, its plasma frequencies missed the measured ones by 13% in the median and were mostly too high, most of all in the magnets Fe and FeSn, at 1.7 and 2.6 times the measured."}, "notes": ["BoltzTraP2 interpolated the bands from 4032 irreducible k-points. The sums over the Fermi surface are at 300 K, without spin–orbit coupling. The plasma frequency is Drude's, unscreened. All electrons are taken to have one mean free path λ, which isn't calculated. Correlations that make electrons heavier are left out."], "caution": "The crystal's structure or ground state is in some doubt; see the notes after the results.", "structure": {"cell": {"a": 3.586, "c": 6.185}, "sites": [["Cu", "2b", "1/3", "2/3", 0], ["S", "2b", "1/3", "2/3", 0.3607]], "relaxed_in": "r²SCAN", "starting_structure": "a calculated one from the Alexandria database"}, "values": {"plasma_frequency_eV": 5.05, "rms_fermi_velocity_1e5_m_per_s": 4.71, "resistivity_times_mean_free_path_1e-16_ohm_m2": 9.23, "lowest_plasma_frequency_eV": 5.04, "highest_plasma_frequency_eV": 5.06, "resistivity_times_mean_free_path_along_best_axis_1e-16_ohm_m2": 9.05, "resistivity_times_mean_free_path_along_worst_axis_1e-16_ohm_m2": 9.6}, "measured": ["Measured on CuS (P63/mmc): plasma energy 4.5 eV (nanostructure, Drude fit).", "Measured on CuS (P63/mmc): plasma energy 4.02 eV (nanostructure, Drude fit)."], "ground_state": {"method": "r²SCAN", "program": "dft", "energy_above_hull_meV_per_atom": 32, "magnetic_order": "none"}, "notes_on_the_results": {"notes": ["The plasma frequency is 5.06 eV in the ab plane and 5.04 along c, with a root mean square of 5.05. On their own k-mesh, these sums have 0.76 states per eV and atom at the Fermi level.", "The resistivity times λ is 9.05 × 10⁻¹⁶ Ω m² in the ab plane and 9.60 along c, with a harmonic mean of 9.23.", "The remaining notes are on the crystal's structure and ground state.", "The crystal lies 32 meV per atom above another structure of this formula, one from our own calculations in space group R-3m.", "Another structure of this formula, a measured one (COD 9009723) in space group P6_3/mmc, lies 24 meV per atom below the crystal."]}, "run_times": {"this_property": ["r²SCAN single point with band energies, 7 runs (4 atoms, 847 k-points): from 15 s (bands at 105 k-points) to 27 s (bands at 560 k-points) on 4 vCPUs (Intel Xeon), summing to 2.3 min.", "r²SCAN single point with band energies, 3 runs (4 atoms, 847 k-points): from 13 s (bands at 2,016 k-points) to 24 s (bands at 1,397 k-points) on 16 vCPUs (Intel Xeon), summing to 55 s.", "BoltzTraP2, band interpolation and Boltzmann transport, 4 runs (4 atoms, 5 bands): from 5 s (222 irreducible k-points) to 15 s (1,397 irreducible k-points) on 4 vCPUs (AMD EPYC), summing to 32 s.", "BoltzTraP2, band interpolation and Boltzmann transport (4 atoms, 5 bands, 4,032 irreducible k-points): 87 s on 32 vCPUs (AMD EPYC).", "Together these used 72 vCPU-minutes."]}}